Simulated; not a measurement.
{"formula": "Sr3U4N9", "space_group": "R3", "property": "effective masses", "method": {"name": "r²SCAN without spin–orbit coupling or phonons, as the bare bands' conductivity masses, averaged over each edge's carriers at 300 K", "program": "The DFT code and BoltzTraP2 26.3.1"}, "notes": ["A carrier's mass is the harmonic mean over directions.", "The distance to the next band is the least at one k-point, among the states within 0.1 eV of the edge.", "A density-of-states mass is that of one band with both spins which would hold as many carriers.", "The moments are held in their order, which a real crystal may have lost at 300 K. Another order, even of nearly the same energy, can halve or double a heavy mass.", "In reality an actinide's 5f bands are much changed by spin–orbit coupling and by correlation, which are left out, so the figures for any edge that is made of them are only a rough guide.", "Coordinates of k are in the reciprocal axes of the conventional cell.", "The remaining notes are on the crystal's structure and ground state.", "A partly filled 5f shell has several states in r²SCAN, and a calculation can end in one that is up to 0.1 eV per atom above the lowest, with another gap and another ranking of the magnetic orders. An order of the 5f electrons can distort a crystal far more here than it really does: in our tests it strained a cubic one by 3.5%. In our tests against measurement, r²SCAN bound U₂N₃ too strongly, by 0.12 to 0.15 eV per atom, though it had UN's formation energy right.", "The ground state's moments on uranium are the spins alone, without the orbital moments that spin–orbit coupling brings. The real moments on uranium, and their order, may be quite different, or they may vanish.", "r²SCAN puts the filled 5f levels of uranium too high and the empty ones too low, so the real gap may be much wider than r²SCAN's.", "With spin–orbit coupling a gap in r²SCAN is usually too narrow, so it needn't be nearer the real one than the gap without.", "r²SCAN can choose the wrong magnetic order, or give one to a crystal that really has none."], "caution": "Some of these results are doubtful; see the notes after them.", "structure": {"cell": {"a": 6.028, "c": 25.078}, "sites": [["Sr", "3a", 0, 0, 0], ["Sr", "3a", 0, 0, 0.1637], ["Sr", "3a", 0, 0, 0.5743], ["U", "3a", 0, 0, 0.2983], ["U", "3a", 0, 0, 0.4275], ["U", "3a", 0, 0, 0.7369], ["U", "3a", 0, 0, 0.8657], ["N", "9b", 0.03, 0.5715, 0.0265], ["N", "9b", 0.1121, 0.3349, 0.9159], ["N", "9b", 0.1244, 0.7744, 0.4749]], "relaxed_in": "r²SCAN", "starting_structure": "a calculated one from the Alexandria database"}, "values": {"electron_mass_mₑ": 13, "electron_masses_by_direction_mₑ": {"in the ab plane": 17, "along c": 8.8}, "electron_density_of_states_mass_mₑ": 15, "effective_density_of_conduction_states_at_300_K_per_cm3": 1.4e+21, "conduction_bottom_at": "zone-boundary point k = (0.5, 0, 0.5)", "distance_to_the_next_conduction_band_of_its_spin_eV": 0.1, "distance_to_the_conduction_bottom_of_the_other_spin_eV": 0.0, "hole_mass_mₑ": 8.0, "hole_masses_by_direction_mₑ": {"in the ab plane": 9.9, "along c": 5.7}, "hole_density_of_states_mass_mₑ": 11, "effective_density_of_valence_states_at_300_K_per_cm3": 8.7e+20, "valence_top_at": "near k = (0.3, 0.3, 1.4)", "distance_to_the_next_valence_band_of_its_spin_eV": 0.08, "distance_to_the_valence_top_of_the_other_spin_eV": 0.13}, "ground_state": {"method": "r²SCAN", "program": "dft", "energy_above_hull_meV_per_atom": 53, "magnetic_order": "ferrimagnetic", "kind_of_order_is_decided_in_this_method": false}, "notes_on_the_results": {"notes": ["HSE06 puts the conduction bottom at Γ, so the electrons' masses may differ from these.", "The gap of these bands, 0.41 eV, is well under HSE06's, 1.12, so their edges may be other states than the real ones, or have other shapes.", "The remaining notes are on the crystal's structure and ground state.", "The crystal's relaxation began in space group R32 with 16 atoms in the primitive cell, and didn't keep that symmetry.", "The magnetic order is undecided, since the lowest states are too close to rank with confidence.", "Against the structure on which the magnetic orders were first compared, the lowest one's relaxation shifts atoms by up to 0.20 Å."], "on_the_method": {"known_error": "We have no test on magnets or on bands as narrow as its electrons' and holes', whose masses depend strongly on the functional, and whose real carriers often hop as small polarons."}}, "run_times": {"this_property": ["r²SCAN single point with band energies, 6 runs (16 atoms, 196 k-points, spin-polarised): from 15 s (bands at 35 k-points) to 1.9 min (bands at 320 k-points) on 16 vCPUs, summing to 5.3 min.", "BoltzTraP2, band interpolation and Boltzmann transport (16 atoms, 11 bands, 439 irreducible k-points): 6 s on 4 vCPUs (AMD EPYC).", "Together these used 86 vCPU-minutes."]}}